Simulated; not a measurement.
{"formula": "TlIn2Br3", "space_group": "P2_1/m", "property": "relaxed structure and formation energy", "method": {"name": "r²SCAN+rVV10", "program": "our DFT code"}, "notes": ["A learned potential took the relaxation's first steps, and DFT finished it. No distortion of lower symmetry was looked for, except any that an order of spins or orbitals brings, so the crystal may be unstable against one.", "The values with spin–orbit coupling rest on a further run, with no atom moved. All the others leave it out. In our tests on six compounds, our DFT code and VASP differed by 0.01 eV per atom on average in the coupling's effect on the formation energy.", "The hull is built from a list of measured and predicted phases of these elements, in the same method. Most of those were relaxed by a learned potential and then loosely by DFT, which in a few left the potential's cell as it was.", "Without spin–orbit coupling, which lowers free atoms of Tl, Pb, Bi and Po, the cohesive energy is too high.", "A label such as In1 counts that element's sites, in the structure's order.", "The formation energy is relative to hcp Tl, fcc In and solid Br₂.", "Without spin–orbit coupling, the gap in r²SCAN+rVV10 of a halide of Tl or Pb is typically about 10% too narrow."], "caution": "Some of these results are doubtful; see the notes after them.", "structure": {"cell": {"a": 6.526, "b": 4.566, "c": 12.903, "beta": 96.76}, "sites": [["Tl", "2e", 0.0976, 0.25, 0.2044], ["In", "2e", 0.2937, 0.25, 0.87], ["In", "2e", 0.325, 0.25, 0.5375], ["Br", "2e", 0.5776, 0.25, 0.2824], ["Br", "2e", 0.7262, 0.25, 0.953], ["Br", "2e", 0.9104, 0.25, 0.6133]], "relaxed_in": "r²SCAN+rVV10", "before_relaxation": {"source": "a guess, made by putting other elements into another crystal's structure, and relaxing or resizing it with learned potentials", "space_group": "P2_1/m", "cell": {"a": 6.603, "b": 4.699, "c": 12.964, "beta": 96.47}, "sites": [["Tl", "2e", 0.108, 0.25, 0.2064], ["In", "2e", 0.293, 0.25, 0.8718], ["In", "2e", 0.3198, 0.25, 0.5394], ["Br", "2e", 0.5864, 0.25, 0.2829], ["Br", "2e", 0.7268, 0.25, 0.9503], ["Br", "2e", 0.9046, 0.25, 0.6139]]}}, "values": {"formation_energy_eV_per_atom": -0.806, "energy_above_hull_meV_per_atom": 7, "cohesive_energy_eV_per_atom": 2.82, "band_gap_eV": 1.8, "gap_is_direct": false, "least_direct_gap_eV": 1.94, "density_g_per_cm3": 5.86, "volume_Å3_per_atom": 31.81, "magnetic_order": "none", "formation_energy_with_spin_orbit_eV_per_atom": -0.773, "band_gap_with_spin_orbit_eV": 1.7, "least_direct_gap_with_spin_orbit_eV": 1.84, "dimensions_of_bonding": 3, "is_polar": false, "nearest_neighbours_Å": {"In–Br": 2.9, "Tl–Br": 3.18}, "neighbours": {"Tl": "6 Br at 3.18 to 3.65 Å and 2 In at 3.48 Å [1 more Br at 3.81 Å]", "In1": "5 Br (1 at 2.90, 2 at 3.19 and 2 at 3.24 Å) and 2 Tl at 3.48 Å", "In2": "5 Br (1 at 2.98, 2 at 3.26 and 2 at 3.27 Å) and 2 In at 3.45 Å [2 more Br at 3.83 to 3.85 Å]", "Br1": "2 Tl at 3.18 and 3.65 Å and 4 In (2 at 3.19 and 2 at 3.27 Å)", "Br2": "3 In (1 at 2.90 and 2 at 3.24 Å) and 2 Tl at 3.35 Å", "Br3": "3 In (1 at 2.98 and 2 at 3.26 Å) and 2 Tl at 3.28 Å"}, "lowest_mixture_of_other_formulas": [{"formula": "InBr", "space_group": "Cmcm", "share_of_atoms": 0.667, "formation_energy_eV_per_atom": -0.741, "structure_is_from": "the Materials Project"}, {"formula": "TlBr", "space_group": "Pm-3m", "share_of_atoms": 0.333, "formation_energy_eV_per_atom": -0.954, "structure_is_from": "the Materials Project"}], "energy_above_that_mixture_meV_per_atom": 7}, "notes_on_the_results": {"notes": ["Through its 6 Br, Tl shares edges with 2 Tl and 6 In, and corners with 2 Tl (Tl–Br–Tl 146°) and 8 In. Through its 5 Br, each In shares edges with 3 Tl and 5 In, and corners with 4 Tl and 2 In (In–Br–In 154°).", "Learned potentials relaxed some other structures of this formula and put them higher, and DFT didn't calculate them, so one may still be lower. The nearest is in space group I4/mmm, and is estimated to lie about 35 meV per atom higher.", "The relaxed crystal is itself among the listed phases, one built by analogy with a form of TlIn₂I₃.", "No moments survive from a start with parallel spins.", "The band gap is indirect, from the zone-boundary point k = (0, 0, 0.5) to a point near k = (0.5, 0.46, 0). The least direct gap lies at a point near k = (0.5, 0.46, 0). Here k is in the reciprocal axes of the conventional cell."], "on_the_method": {"known_error": "On compounds with a large volume per atom in our tests, it missed measured formation enthalpies by 0.06 eV per atom and volumes by 1.7% on average. Its competing phases and elements may have used any of our builds. Put on one zero, their energies agreed within 0.13 meV per atom in nine of ten, but about one magnetic run in fifty ended in another state."}}, "run_times": {"relaxation_and_ground_state": ["The learned potential PET-MAD, first guess at the structure, which DFT may not use (12 atoms): 9 s on 4 vCPUs (AMD EPYC).", "Our DFT code, r²SCAN+rVV10 single point, 2 runs (12 atoms): 4 s (18 k-points) and 7 s (24 k-points, spin-polarised) on 4 vCPUs (AMD EPYC).", "Our DFT code, r²SCAN+rVV10 relaxation, 2 runs (12 atoms): 12 s (24 k-points, 8 steps) and 14 s (120 k-points, 4 steps) on 16 vCPUs (Intel Xeon).", "Our DFT code, r²SCAN+rVV10 single point with band energies, 2 runs (12 atoms, 24 k-points): 4 s (bands at 31 k-points) and 11 s (bands at 71 k-points) on 16 vCPUs.", "Our DFT code, r²SCAN+rVV10 single point with band energies, 2 runs (12 atoms, 24 k-points): 5 s (bands at 9 k-points) and 7 s (bands at 24 k-points) on 4 vCPUs (AMD EPYC).", "Our DFT code, r²SCAN+rVV10+SOC single point with band energies (12 atoms, 18 k-points, bands at 14 k-points): 5 s on 16 vCPUs (AMD EPYC).", "Together these used 14 vCPU-minutes."]}}